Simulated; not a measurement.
{"material": "Au(111) on YAlO₃(100) (orthorhombic perovskite structure)", "family": "metal films on oxides and halides", "design": {"metal": "Au(111)", "substrate": "YAlO3(100)"}, "interface": "Au(111) on YAlO₃(100) (orthorhombic perovskite structure)", "metal_structure": "fcc", "model": "A clean film on a clean face, at 0 K. It is strained to a common cell with at least six of its atoms to a layer, and never to a smaller one or a multiple of that, even where the two lattices match, so it usually meets the face at many different sites. The work of adhesion is the work to part them, or twice the metal's surface energy if that is less. The contact angle follows from it by the Young–Dupré equation.", "method": "r²SCAN+rVV10 with PAW at 450 eV, in the DFT code. The learned potential PET-MAD searched for the face's reconstruction and the film's placing, and DFT relaxed the lowest that it found, with the ceramic's lower half held and the film's outer layers rigid. There is no dipole correction. Each material's crystal and surface energy, and an insulator's band edges, were calculated once beforehand, and aren't among this design's timed runs.", "check_against_measurements": {"summary": "The work of adhesion was compared with published wetting, mostly read at second hand (Harding 1970, Ogino 1973, Li 1992, Gladkikh 2015, and others). Nearly all is of liquid drops, whose works were divided by 0.78, the median ratio of the liquids' measured tensions to the calculated surface energies. On 46 pairs, changes were 0.73 J/m² off, against 0.84 for predicting none, but changes of substrate alone were no better than predicting none, and Fe, Co and Ni on silica came out about 1 J/m² too low. So the least change is supported only for a change of metal. A single contact angle, fitted to all pairs, does better, at 0.60. Pairs that reacted in the laboratory were left out, though some are allowed here, such as Ti on MgO. The angle was not scored, and the height and the barrier are unchecked. Three pairs that were found later, on Y₂O₃ and BaTiO₃, were missed by 0.4 to 0.6 J/m², and leave those figures nearly as they are. Only 16 of the listed crystals were compared, so the rest are unchecked, as are films of Sb, Bi and compounds.", "properties": {"work of adhesion": {"bar": "missed, with an error in a change of 0.73 J/m² where at most 0.45 was allowed, and 73% of signs right where 80% were needed", "least_change_taken_as_resolved": "0.8 J/m²"}}, "failed": {"a work of adhesion's change between two substrates": "an error in a change of 0.68 J/m², against a bar of 0.45 and 0.60 for predicting no change"}}, "work_of_adhesion_J_per_m2": 0.98, "work_to_part_J_per_m2": 0.98, "work_to_part_before_sides_relax_J_per_m2": 1.1, "work_to_part_by_PET_MAD_J_per_m2": 0.53, "given_back_as_sides_relax_J_per_m2": {"film": 0.02, "ceramic": 0.1}, "contact_angle_degrees": 102, "metal_surface_energy_J_per_m2": 1.22, "ceramic_surface_energy_mean_of_both_faces_J_per_m2": 1.93, "first_layer_above_highest_ceramic_atom_angstrom": 2.25, "first_layer_to_nearest_ceramic_atom": {"Au–O": {"least_angstrom": 2.32, "mean_angstrom": 2.92, "film_atoms": 10, "film_atoms_near_the_least": 4, "near_means_within_angstrom": 0.35}, "Au–Y": {"least_angstrom": 3.08, "mean_angstrom": 3.44, "film_atoms": 10, "film_atoms_near_the_least": 6, "near_means_within_angstrom": 0.35}, "Au–Al": {"least_angstrom": 3.52, "mean_angstrom": 3.71, "film_atoms": 10, "film_atoms_near_the_least": 8, "near_means_within_angstrom": 0.35}}, "in_the_top_angstrom_of_a_cell_of_the_bare_face": "4 O, 1 Y and 2 Al", "area_angstrom2": 76.1, "film_principal_strains": [0.0292, 0.0157], "angle_as_laid_between_film_shortest_in_plane_bond_and_face_shortest_repeat_degrees": 29.7, "k_mesh": [5, 2, 1], "electron_barrier_with_HSE06_edges_eV": 3.95, "ceramic_HSE06_gap_on_its_mesh_eV": 7.38, "barrier_range_over_the_middle_atoms_eV": 0.25, "barrier_definition": "The bulk's HSE06 conduction edge, lined up on the electrostatic potential at the slab's middle atoms, less the slab's r²SCAN+rVV10 Fermi level. The range is the span of those atoms' line-ups. That span is between single sites of a thin, relaxed slab, and isn't the mean's error. In 173 test designs the innermost atoms alone moved the mean by at most about 0.25 eV.", "bulk_HSE06_and_r2SCAN_edges_seconds_on_16_CPUs": 37, "crystals": ["YAlO₃ is indexed in Pnma, with a = 5.310 Å, b = 7.362 Å, c = 5.168 Å, as DFT relaxed it. It started from the Materials Project's entry mp-3792, which PET-MAD relaxed first."], "structure_relaxed_by_PET_MAD": {"cell_angstrom": [[0.0, 5.168, 0.0], [-14.724, 0.0, 0.0], [0.0, 0.0, 30.238]], "elements": ["O", "O", "O", "O", "Y", "Y", "O", "O", "Al", "Al", "Al", "Al", "O", "O", "Y", "Y", "O", "O", "O", "O", "O", "O", "O", "O", "Y", "Y", "O", "O", "Al", "Al", "Al", "Al", "O", "O", "Y", "Y", "O", "O", "O", "O", "O", "O", "O", "O", "Y", "Y", "O", "O", "Al", "Al", "Al", "Al", "O", "O", "Y", "Y", "O", "O", "O", "O", "O", "O", "O", "O", "Y", "Y", "O", "O", "Al", "Al", "Al", "Al", "O", "O", "Y", "Y", "O", "O", "O", "O", "Au", "Au", "Au", "Au", "Au", "Au", "Au", "Au", "Au", "Au", "Au", "Au", "Au", "Au", "Au", "Au", "Au", "Au", "Au", "Au", "Au", "Au", "Au", "Au", "Au", "Au", "Au", "Au", "Au", "Au", "Au", "Au", "Au", "Au", "Au", "Au", "Au", "Au", "Au", "Au"], "positions_angstrom": [[-7.246, 1.644, 5.5], [-14.608, 1.644, 5.5], [-3.8, 1.644, 5.5], [-11.162, 1.644, 5.5], [-1.842, 2.442, 6.146], [-9.204, 2.442, 6.146], [-5.522, 4.74, 6.19], [-12.885, 4.74, 6.19], [-14.622, 0.127, 6.499], [-7.26, 0.127, 6.499], [-3.785, 0.127, 6.499], [-11.147, 0.127, 6.499], [-1.841, 0.217, 6.425], [-9.203, 0.217, 6.425], [-5.522, 2.555, 6.552], [-12.885, 2.555, 6.552], [-3.39, 3.669, 7.439], [-10.752, 3.669, 7.439], [-0.292, 3.669, 7.439], [-7.655, 3.669, 7.439], [-4.002, 1.036, 8.054], [-11.364, 1.036, 8.054], [-7.042, 1.036, 8.054], [-14.404, 1.036, 8.054], [-1.841, 5.053, 8.748], [-9.203, 5.053, 8.748], [-5.522, 3.032, 8.93], [-12.884, 3.032, 8.93], [-14.692, 2.597, 9.038], [-7.33, 2.597, 9.038], [-3.714, 2.597, 9.038], [-11.076, 2.597, 9.038], [-1.841, 2.172, 9.087], [-9.203, 2.172, 9.087], [-5.522, 0.053, 9.427], [-12.884, 0.053, 9.427], [-0.323, 4.102, 10.169], [-7.685, 4.102, 10.169], [-3.358, 4.102, 10.169], [-10.72, 4.102, 10.169], [-7.051, 1.523, 10.681], [-14.411, 1.523, 10.688], [-3.993, 1.523, 10.682], [-11.357, 1.523, 10.688], [-1.838, 2.629, 11.378], [-9.206, 2.629, 11.377], [-5.521, 4.74, 11.67], [-12.883, 4.739, 11.674], [-0.011, -0.008, 11.789], [-7.377, -0.006, 11.783], [-3.665, -0.006, 11.784], [-11.032, -0.009, 11.789], [-1.838, 0.436, 11.914], [-9.205, 0.435, 11.914], [-5.522, 2.482, 12.073], [-12.884, 2.481, 12.093], [-3.357, 3.599, 12.77], [-10.718, 3.594, 12.773], [-0.324, 3.595, 12.772], [-7.687, 3.6, 12.77], [-4.004, 1.034, 13.44], [-11.367, 1.033, 13.461], [-7.039, 1.034, 13.439], [-14.4, 1.033, 13.461], [-1.842, 5.133, 14.223], [-9.2, 5.133, 14.223], [-5.521, 2.884, 14.35], [-12.883, 2.909, 14.365], [-0.091, 2.669, 14.328], [-7.441, 2.664, 14.314], [-3.6, 2.664, 14.314], [-10.95, 2.668, 14.33], [-1.85, 2.13, 14.579], [-9.19, 2.129, 14.58], [-5.521, 5.089, 14.88], [-12.884, 5.087, 14.923], [-0.207, 4.155, 15.368], [-7.525, 4.155, 15.357], [-3.519, 4.155, 15.358], [-10.835, 4.154, 15.369], [-4.018, 9.096, 17.673], [-2.538, 6.526, 17.698], [-7.022, 9.094, 17.67], [-5.52, 6.509, 17.581], [-9.999, 9.089, 17.681], [-8.504, 6.525, 17.698], [-12.885, 9.102, 17.825], [-11.465, 6.523, 17.649], [-15.77, 9.091, 17.684], [-14.304, 6.524, 17.65], [-4.063, 5.672, 20.016], [-2.579, 8.258, 20.013], [-6.985, 5.671, 20.014], [-5.525, 8.264, 19.969], [-9.938, 5.644, 20.02], [-8.47, 8.258, 20.01], [-12.885, 5.66, 20.081], [-11.388, 8.214, 20.078], [-15.832, 5.644, 20.021], [-14.384, 8.215, 20.079], [-4.053, 7.368, 22.371], [-2.581, 4.784, 22.371], [-6.998, 7.368, 22.371], [-5.526, 4.784, 22.371], [-9.943, 7.368, 22.371], [-8.471, 4.784, 22.371], [-12.888, 7.368, 22.371], [-11.416, 4.784, 22.371], [-15.833, 7.368, 22.371], [-14.36, 4.784, 22.371], [-4.053, 9.091, 24.738], [-2.581, 6.507, 24.738], [-6.998, 9.091, 24.738], [-5.526, 6.507, 24.738], [-9.943, 9.091, 24.738], [-8.471, 6.507, 24.738], [-12.888, 9.091, 24.738], [-11.416, 6.507, 24.738], [-15.833, 9.091, 24.738], [-14.36, 6.507, 24.738]]}, "structure_relaxed_by_DFT": {"cell_angstrom": [[0.0, 5.168, 0.0], [-14.724, 0.0, 0.0], [0.0, 0.0, 30.238]], "elements": ["O", "O", "O", "O", "Y", "Y", "O", "O", "Al", "Al", "Al", "Al", "O", "O", "Y", "Y", "O", "O", "O", "O", "O", "O", "O", "O", "Y", "Y", "O", "O", "Al", "Al", "Al", "Al", "O", "O", "Y", "Y", "O", "O", "O", "O", "O", "O", "O", "O", "Y", "Y", "O", "O", "Al", "Al", "Al", "Al", "O", "O", "Y", "Y", "O", "O", "O", "O", "O", "O", "O", "O", "Y", "Y", "O", "O", "Al", "Al", "Al", "Al", "O", "O", "Y", "Y", "O", "O", "O", "O", "Au", "Au", "Au", "Au", "Au", "Au", "Au", "Au", "Au", "Au", "Au", "Au", "Au", "Au", "Au", "Au", "Au", "Au", "Au", "Au", "Au", "Au", "Au", "Au", "Au", "Au", "Au", "Au", "Au", "Au", "Au", "Au", "Au", "Au", "Au", "Au", "Au", "Au", "Au", "Au"], "positions_angstrom": [[-7.246, 1.644, 5.5], [-14.608, 1.644, 5.5], [-3.8, 1.644, 5.5], [-11.162, 1.644, 5.5], [-1.842, 2.442, 6.146], [-9.204, 2.442, 6.146], [-5.522, 4.74, 6.19], [-12.885, 4.74, 6.19], [-14.622, 0.127, 6.499], [-7.26, 0.127, 6.499], [-3.785, 0.127, 6.499], [-11.147, 0.127, 6.499], [-1.841, 0.217, 6.425], [-9.203, 0.217, 6.425], [-5.522, 2.555, 6.552], [-12.885, 2.555, 6.552], [-3.39, 3.669, 7.439], [-10.752, 3.669, 7.439], [-0.292, 3.669, 7.439], [-7.655, 3.669, 7.439], [-4.002, 1.036, 8.054], [-11.364, 1.036, 8.054], [-7.042, 1.036, 8.054], [-14.404, 1.036, 8.054], [-1.841, 5.053, 8.748], [-9.203, 5.053, 8.748], [-5.522, 3.032, 8.93], [-12.884, 3.032, 8.93], [-14.692, 2.597, 9.038], [-7.33, 2.597, 9.038], [-3.714, 2.597, 9.038], [-11.076, 2.597, 9.038], [-1.841, 2.172, 9.087], [-9.203, 2.172, 9.087], [-5.522, 0.053, 9.427], [-12.884, 0.053, 9.427], [-0.323, 4.102, 10.169], [-7.685, 4.102, 10.169], [-3.358, 4.102, 10.169], [-10.72, 4.102, 10.169], [-7.053, 1.522, 10.676], [-14.411, 1.523, 10.686], [-3.991, 1.522, 10.676], [-11.357, 1.523, 10.686], [-1.837, 2.628, 11.376], [-9.207, 2.628, 11.375], [-5.522, 4.741, 11.673], [-12.884, 4.74, 11.677], [-0.012, -0.008, 11.785], [-7.38, -0.004, 11.776], [-3.664, -0.004, 11.776], [-11.033, -0.008, 11.785], [-1.836, 0.435, 11.902], [-9.208, 0.435, 11.902], [-5.522, 2.484, 12.062], [-12.884, 2.484, 12.091], [-3.356, 3.605, 12.764], [-10.72, 3.598, 12.772], [-0.324, 3.598, 12.772], [-7.688, 3.605, 12.764], [-4.0, 1.033, 13.416], [-11.366, 1.03, 13.451], [-7.045, 1.033, 13.416], [-14.402, 1.031, 13.451], [-1.845, 5.129, 14.214], [-9.2, 5.129, 14.213], [-5.522, 2.865, 14.335], [-12.884, 2.9, 14.36], [-0.095, 2.662, 14.326], [-7.441, 2.66, 14.299], [-3.604, 2.66, 14.299], [-10.95, 2.662, 14.327], [-1.856, 2.128, 14.566], [-9.189, 2.127, 14.566], [-5.523, 5.083, 14.834], [-12.884, 5.082, 14.9], [-0.211, 4.151, 15.358], [-7.511, 4.155, 15.338], [-3.534, 4.155, 15.337], [-10.833, 4.151, 15.359], [-4.005, 9.136, 17.604], [-2.528, 6.548, 17.624], [-7.043, 9.135, 17.604], [-5.524, 6.545, 17.54], [-10.018, 9.122, 17.602], [-8.521, 6.547, 17.625], [-12.888, 9.125, 17.788], [-11.474, 6.544, 17.558], [-15.756, 9.123, 17.603], [-14.3, 6.544, 17.557], [-4.063, 5.683, 19.919], [-2.582, 8.272, 19.911], [-6.988, 5.684, 19.92], [-5.526, 8.28, 19.88], [-9.946, 5.647, 19.913], [-8.47, 8.272, 19.911], [-12.888, 5.674, 19.978], [-11.38, 8.211, 19.973], [-15.83, 5.647, 19.913], [-14.396, 8.211, 19.973], [-4.052, 7.367, 22.221], [-2.58, 4.782, 22.221], [-6.997, 7.367, 22.221], [-5.525, 4.782, 22.221], [-9.942, 7.367, 22.221], [-8.47, 4.782, 22.221], [-12.887, 7.367, 22.221], [-11.415, 4.782, 22.221], [-15.832, 7.367, 22.221], [-14.359, 4.782, 22.221], [-4.052, 9.09, 24.588], [-2.58, 6.505, 24.588], [-6.997, 9.09, 24.588], [-5.525, 6.505, 24.588], [-9.942, 9.09, 24.588], [-8.47, 6.505, 24.588], [-12.887, 9.09, 24.588], [-11.415, 6.505, 24.588], [-15.832, 9.09, 24.588], [-14.36, 6.505, 24.588]]}, "run_times": ["search of a film's placings with PET-MAD (120 atoms): 110 s on 16 vCPUs (AMD EPYC).", "r²SCAN+rVV10 relaxation of a slab, 5 runs (40 to 120 atoms): 75 to 309 s each on 16 vCPUs (Intel Xeon).", "r²SCAN+rVV10 levels of a slab (120 atoms): 110 s on 16 vCPUs (Intel Xeon)."]}